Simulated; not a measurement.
{"formula": "ZrCo6Ge6", "space_group": "Immm", "property": "plasma frequency and Fermi velocity", "method": {"name": "r²SCAN", "program": "The DFT code and BoltzTraP2 26.3.1", "known_error": "In our tests on 28 metals, its plasma frequencies missed the measured ones by 13% in the median and were mostly too high, most of all in the magnets Fe and FeSn, at 1.7 and 2.6 times the measured."}, "notes": ["BoltzTraP2 interpolated the bands from 3910 irreducible k-points. The sums over the Fermi surface are at 300 K, without spin–orbit coupling. The plasma frequency is Drude's, unscreened. All electrons are taken to have one mean free path λ, which isn't calculated. Correlations that make electrons heavier are left out.", "The remaining notes are on the crystal's structure and ground state.", "r²SCAN puts the magnetic metals Cr, Fe and Co too low in energy beside many of their compounds, so one that has been made can seem unstable, most of all where that element is among its competing phases."], "structure": {"cell": {"a": 5.035, "b": 7.674, "c": 8.684}, "sites": [["Zr", "2a", 0, 0, 0], ["Co", "4h", 0, 0.2461, 0.5], ["Co", "8k", 0.25, 0.25, 0.25], ["Ge", "4g", 0, 0.3411, 0], ["Ge", "4i", 0, 0, 0.3332], ["Ge", "4j", 0.5, 0, 0.1644]], "relaxed_in": "r²SCAN", "starting_structure": "a calculated one from the Alexandria database"}, "values": {"plasma_frequency_eV": 2.94, "rms_fermi_velocity_1e5_m_per_s": 2.76, "resistivity_times_mean_free_path_1e-16_ohm_m2": 18.9, "lowest_plasma_frequency_eV": 1.68, "highest_plasma_frequency_eV": 4.37, "resistivity_times_mean_free_path_along_best_axis_1e-16_ohm_m2": 9.67, "resistivity_times_mean_free_path_along_worst_axis_1e-16_ohm_m2": 48.2}, "ground_state": {"method": "r²SCAN", "program": "dft", "energy_above_hull_meV_per_atom": 63, "magnetic_order": "none"}, "notes_on_the_results": {"notes": ["The plasma frequency is 4.37 eV along b, 2.00 along a and 1.68 along c, with a root mean square of 2.94. On their own k-mesh, these sums have 0.56 states per eV and atom at the Fermi level.", "The resistivity times λ is 9.67 × 10⁻¹⁶ Ω m² along b, 29.1 along a and 48.2 along c, with a harmonic mean of 18.9."]}, "run_times": {"this_property": ["r²SCAN single point with band energies, 13 runs (13 atoms, 288 k-points): from 10 s (bands at 89 k-points) to 46 s (bands at 978 k-points) on 16 vCPUs (AMD EPYC), summing to 6.4 min.", "BoltzTraP2, band interpolation and Boltzmann transport, 4 runs (13 atoms, 7 bands): from 3 s (89 irreducible k-points) to 10 s (1,408 irreducible k-points) on 4 vCPUs (AMD EPYC), summing to 21 s.", "BoltzTraP2, band interpolation and Boltzmann transport (13 atoms, 7 bands, 3,910 irreducible k-points): 46 s on 32 vCPUs (Intel Xeon).", "Together these used 2.1 vCPU-hours."]}}